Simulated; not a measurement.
{"formula": "CsSr2TaO5", "space_group": "Immm", "property": "refractive index and optical absorption", "method": {"name": "r²SCAN by independent particles, moved to HSE06's gap, without excitons, local fields, phonons or spin–orbit coupling", "program": "dft", "known_error": "In our tests on 54 crystals with direct gaps over 1.2 eV, it missed the refractive index measured below the gap by 3% on average, while Abbe numbers were about a quarter too high, and absorption near the edge was often only half the measured."}, "notes": ["The onsets share the error of HSE06's gap. In our tests on 35 oxides of early transition metals to which it gave over 4 eV, HSE06's gap was always wider than the measured one, mostly an edge of absorption, by 1.0 eV on average.", "The remaining notes are on the crystal's structure and ground state.", "In a wide-gap oxide of Ti, V, Nb, Ta, Mo or W, the gap in r²SCAN is typically 0 to 15% below the measured edge of absorption, by our tests."], "caution": "Some of these results are doubtful; see the notes after them.", "structure": {"cell": {"a": 4.056, "b": 6.447, "c": 11.35}, "sites": [["Cs", "2a", 0, 0, 0], ["Sr", "4j", 0.5, 0, 0.2744], ["Ta", "2c", 0.5, 0.5, 0], ["O", "2d", 0.5, 0, 0.5], ["O", "8l", 0, 0.2077, 0.3694]], "relaxed_in": "r²SCAN", "starting_structure": "a guess, made by putting other elements into another crystal's structure, and relaxing or resizing it with learned potentials"}, "values": {"refractive_index_at_long_wavelengths": 1.92, "electronic_permittivity": 3.71, "refractive_index_at_589_nm": 1.96, "refractive_index_at_589_nm_by_polarisation": {"along a": 1.93, "along b": 1.95, "along c": 2.01}, "birefringence_at_long_wavelengths": 0.068, "birefringence_at_589_nm": 0.073, "abbe_number": 35, "onset_of_direct_absorption_at_1_per_μm_eV": 5.22, "onset_above_band_gap_eV": 0.28, "onset_of_direct_absorption_at_10_per_μm_eV": 5.63, "direct_absorption_at_589_nm_per_μm": 0, "efficiency_of_an_ideal_solar_cell_0.5_μm_thick_by_direct_absorption_percent": 0.0}, "ground_state": {"method": "r²SCAN", "program": "dft", "energy_above_hull_meV_per_atom": 7, "magnetic_order": "none"}, "notes_on_the_results": {"notes": ["Every transition is moved up by 1.03 eV, which makes the least direct gap 5.03 eV, as in HSE06. The band gap in HSE06 is 4.94 eV, and without phonons nothing is absorbed between the two.", "The transition across r²SCAN's least direct gap, at Γ, is forbidden or nearly so: its Kane energy 2|p|²/m is under 0.01 eV. The first transition at that point whose mean Kane energy is 1 eV or more lies 0.72 eV higher.", "Some polarisation reaches 1 per μm at 5.20 eV, and at 5.45 eV all of them do, a spread of 0.25 eV. By axis, it is first reached at 5.39 eV along a, 5.20 eV along b and 5.24 eV along c. In between, the strongest absorption falls back to 1.5 per μm, at 5.38 eV.", "Up to 12 eV, the mean ε₂, smoothed by 0.1 eV, has peaks of 5.2 at 6.5 eV and 4.1 at 11.1 eV.", "Spin–orbit coupling, which is left out, narrows the least direct gap by 0.07 eV, and may move the onsets by as much."]}, "run_times": {"this_property": ["HSE06 single point with band energies (9 atoms, 45 k-points, bands at 7 k-points): 14 s on 16 vCPUs (AMD EPYC).", "r²SCAN single point with independent-particle optics (9 atoms, 120 k-points, 60-point k-mesh for the optics, 82 bands, k·p interpolation between the k-points): 52 s on 4 vCPUs (Intel Xeon).", "r²SCAN single point with independent-particle optics (9 atoms, 120 k-points, 1 k-point for the optics, 33 empty bands): 14 s on 4 vCPUs (Intel Xeon).", "Together these used 8.1 vCPU-minutes."]}}